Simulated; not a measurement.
{"formula": "Ba7Zr(BO3)6", "space_group": "R-3", "property": "point defect", "of": {"defect": "B vacancy"}, "method": {"name": "r²SCAN supercell at one k-point, searched from several starting structures in PBEsol, corrected for its size, and set against HSE06's band edges", "program": "VASP 6.6.1, with our DFT code for the band edges and the permittivity, and pydefect 0.10.1 for the correction"}, "notes": ["Charges from +3 to −3 were calculated, in a supercell of 64 atoms whose images lie 10.0 Å apart. There, at one mean-value k-point, away from Γ, VASP relaxed 43 defect structures with PBEsol, and then, with r²SCAN, the best at each charge that the defect held. A relaxation stops, often at its first step in the second functional, once it is predicted to gain under 4 meV more in the first or 8 meV in the second, and that gain is counted. One that runs out of steps may have up to 50 meV left. The size correction (after Kumagai and Oba) uses a static permittivity of 12.1 to 12.5 by axis.", "The remaining notes are on the crystal's structure and ground state.", "The gap in r²SCAN is typically 20 to 30% too narrow, by our tests."], "caution": "Some of these results are doubtful; see the notes after them.", "values": {"host_band_gap_eV": 5.74, "stable_charges": [2, 1, 0, -1, -3], "transition_levels": [{"charges": "+2/+1", "above_valence_band_eV": 0.6, "below_conduction_band_eV": 5.14}, {"charges": "+1/0", "above_valence_band_eV": 1.38, "below_conduction_band_eV": 4.37}, {"charges": "0/-1", "above_valence_band_eV": 2.1, "below_conduction_band_eV": 3.64}, {"charges": "-1/-3", "above_valence_band_eV": 2.89, "below_conduction_band_eV": 2.85}], "formation_energy_with_fermi_level_at_valence_band_top_eV": {"+2": 0.81, "+1": 1.41, "0": 2.79, "-1": 4.89, "-2": 7.97, "-3": 10.68}, "formation_energy_with_fermi_level_in_mid_gap_eV": 2.02, "growth_for_these_energies": {"favours_the_defect": "most", "chemical_potentials_from_elements_at_0_K_eV": {"B": -5.52}, "in_equilibrium_with": ["O₂ gas at 1000 K and 1 bar", "solid Ba₃(BO₃)₂ from our own calculations", "solid BaZrO₃ from the Materials Project"]}, "opposite_growth": {"chemical_potentials_from_elements_at_0_K_eV": {"B": -0.21}, "in_equilibrium_with": ["solid BaB₆ from the Materials Project", "solid ZrB₂ from the Materials Project", "solid BaB₂O₄ from the Materials Project"], "adds_to_formation_energy_eV": 5.3}, "unpaired_electrons": {"+2": 1, "+1": 0, "0": 1, "-1": 0, "-3": 0}, "capture_of_a_carrier": {"charge_before": -2, "captures": "electron", "zero_phonon_line_eV": 3.03, "relaxation_energy_eV": 1.2, "mean_phonon_energy_meV": 37, "huang_rhys_factor": 32.4, "classical_barrier_to_nonradiative_capture_eV": 0.7, "emission_peak_if_radiative_eV": 1.83, "emission_width_at_300_K_eV": 0.63}}, "structure": {"cell": {"a": 13.146, "c": 9.697}, "sites": [["Ba", "3a", 0, 0, 0], ["Ba", "18f", 0.0396, 0.4667, 0.309], ["Zr", "3b", 0, 0, 0.5], ["B", "18f", 0.0583, 0.1952, 0.248], ["O", "18f", -0.0032, 0.7459, 0.7961], ["O", "18f", 0.0382, 0.1495, 0.3839], ["O", "18f", 0.0443, 0.8656, 0.1677]], "relaxed_in": "r²SCAN", "starting_structure": "a guess, made by putting other elements into another crystal's structure, and relaxing or resizing it with learned potentials"}, "ground_state": {"method": "r²SCAN", "program": "our DFT code", "energy_above_hull_meV_per_atom": 0, "magnetic_order": "none"}, "notes_on_the_results": {"notes": ["Aligned by the mean electrostatic potential, HSE06's valence-band top lies 0.82 eV below r²SCAN's, and its conduction-band bottom 0.39 eV above r²SCAN's, whose gap is 4.53 eV with the supercell's settings. Unless it is said below, a deep level stays put while those edges move, so its depth changes by that edge's shift.", "The level (−1/−3) takes more than one electron at once (negative U), and there the charge −2 lies 0.18 eV higher.", "At a charge of −3, one O atom nearby moves 1.1 Å away from the site, and then has 4 Ba at 2.45 to 2.53 Å, 1 O at 2.92 Å and 1 B at 2.96 Å, while one other O atom moves 0.5 Å away from the site. At a charge of −1, one O atom nearby moves 1.7 Å, and then has 1 O at 1.47 Å. At a charge of 0, with one unpaired electron and 93% of the atoms' spin on two O, one O atom nearby moves 1.0 Å, and then has 1 O at 1.34 Å. At a charge of +1, one O atom nearby moves 1.1 Å, into the empty site, and then has 2 O at 1.44 to 1.48 Å. At a charge of +2, with one unpaired electron and 75% of the atoms' spin on three O, one O atom nearby moves 1.2 Å, into the empty site, and then has 2 O at 1.36 to 1.39 Å.", "At a charge of −2 the defect can capture an electron from the conduction-band bottom, which frees 3.03 eV. The atoms then move, by 5.3 amu^½ Å in mass-weighted distance, and give 1.20 eV to phonons, so the emission peaks at 1.83 eV. Of that relaxation, 0.43 eV is the correction for the cell's size, mostly for the ions' polarisation beyond it. The motion and its forces are only those within the cell. By the forces that set off that motion, the phonons' mean energy is 37 meV, and so the Huang–Rhys factor is 32. That makes the band 0.50 eV wide at half its height in the cold, and 0.63 eV at 300 K. The two states' parabolas cross 0.70 eV up, which is the classical barrier to capture without light. Any error in HSE06's gap passes into these energies. This capture is at the level (−2/−3), 2.71 eV above the valence-band top and 3.03 eV below the conduction-band bottom. That isn't among the levels above, since the state at a charge of −2 misses being stable by 0.18 eV where it comes nearest. In that state, with one unpaired electron and 84% of the atoms' spin on one O, one O atom nearby moves 1.0 Å away from the site, and then has 4 Ba at 2.46 to 2.57 Å and 1 O at 2.92 Å. Stiff modes rule the phonons' mean energy, so the Huang–Rhys factor is a lower bound. The electron is taken from its band's edge, though by this method it first traps itself in this crystal, by 1.09 eV, which would lower the zero-phonon line by as much. In our tests in GaN, this method's emission peaks were 0.15 to 0.9 eV too low.", "At a charge of +2 at least one starting structure didn't settle, or rearranged the whole cell, and is left out. At a charge of −1 or above, the vacancy's holes can bond the anions around it in many ways. So further starting structures brought those anions together, or moved one towards the empty site. The most promising new structures, if any, were also relaxed in r²SCAN, and count where it finds them clearly lower. A still lower one isn't ruled out.", "With the Fermi level at the valence-band top, the formation energy is 2.17 eV at a charge of +3. By these runs that charge is never stable, and in a larger cell the defect may not keep it.", "O₂ is taken as no richer than at 1000 K and 1 bar, and all else is at 0 K. With the Fermi level less than 2.18 eV below the conduction-band bottom its energy is below zero, so it would form until it had pushed the Fermi level back.", "The size correction reaches 1.6 eV, so the energy at a charge of −3 is less sure. The level (+2/+1) lies inside r²SCAN's own valence band, and would leave the gap if it moved with that edge to HSE06's. By this method, the last hole at a charge of +2 is bound hardly more deeply, if at all, than one that traps itself in the perfect crystal, which gains 0.95 eV with its self-interaction avoided. So it may belong or pass to the host, and that charge may not be stable. Only the nearest neighbours are listed, so longer bonds may be left out. HSE06 often makes so wide a gap too narrow, by a few tenths of an eV or, in the widest, by over 2 eV, so levels may lie further from one edge or both than is given, and one just inside the true gap may be missed. The edges' error also passes into the formation energies of charged states, and of those with a shallow or localised carrier."], "on_the_method": {"known_error": "This sort of defect wasn't checked systematically, but donors' levels deeper than 0.1 eV were 0.4 eV from measured ones on average, and anion vacancies' 0.6 eV; formation energies were 0.5 eV off for Schottky and Frenkel pairs, nearly all in halides, and a like calculation of neutral oxygen vacancies was 0.8 eV off."}}, "run_times": {"this_property": ["Our DFT code, r²SCAN single point (32 atoms, 3×3×3 k-mesh): 19 s on 4 vCPUs (Intel Xeon).", "Our DFT code, HSE06 single point with band energies (32 atoms, 3×3×3 k-mesh, bands at 1 k-point): 2.6 min on 16 vCPUs (AMD EPYC).", "Our DFT code, r²SCAN single point with band energies (32 atoms, 54 k-points, bands at 4 k-points): 10 s on 16 vCPUs (AMD EPYC).", "Our DFT code, r²SCAN DFPT Γ-point phonons, permittivity and Born charges with their ground state (32 atoms, 3×3×3 k-mesh, further k-points of its own for the field's response): 58 s on 16 vCPUs (AMD EPYC).", "pydefect, finite-size charge corrections, 46 runs: 2 to 3 s each on 4 vCPUs, summing to 1.9 min.", "Its runs, timed or not, include those on the perfect crystal, and any on an element, but not those behind its hull of competing phases."]}}